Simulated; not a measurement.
{"formula": "Cd2SnSiP4", "space_group": "I-4", "property": "point defect", "of": {"defect": "Mn on Sn's site"}, "method": {"name": "r²SCAN supercell at one k-point, searched from several starting structures in PBEsol, corrected for its size, and set against HSE06's band edges", "program": "VASP 6.6.1, with our DFT code for the band edges and the permittivity, and pydefect 0.10.1 for the correction", "known_error": "Twenty-nine levels of Ti to Cu, nearly all in tetrahedral semiconductors, were 0.2 eV from measured ones on average, but both in gaps of over 3.5 eV were 0.8 too high; formation energies were 0.5 eV off for Schottky and Frenkel pairs, nearly all in halides, and a like calculation of neutral oxygen vacancies was 0.8 eV off."}, "notes": ["Charges from +3 to −3 were calculated, in a supercell of 48 atoms whose images lie 10.7 Å apart. There, at one mean-value k-point, away from Γ, VASP relaxed 35 defect structures with PBEsol, and then, with r²SCAN, the best at each charge that the defect held. A relaxation stops, often at its first step in the second functional, once it is predicted to gain under 4 meV more in the first or 8 meV in the second, and that gain is counted. One that runs out of steps may have up to 50 meV left. The size correction (after Kumagai and Oba) uses a static permittivity of 12.7 to 13.0 by axis.", "Only the nearest neighbours are listed, so longer bonds may be left out.", "The remaining notes are on the crystal's structure and ground state.", "The gap in r²SCAN is typically 20 to 30% too narrow, by our tests."], "caution": "Some of these results are doubtful; see the notes after them.", "values": {"host_band_gap_eV": 1.95, "stable_charges": [1, 0, -1, -2], "further_charges_may_be_stable": true, "transition_levels": [{"charges": "+1/0", "above_valence_band_eV": 0.32, "below_conduction_band_eV": 1.64}, {"charges": "0/-1", "above_valence_band_eV": 0.71, "below_conduction_band_eV": 1.25}, {"charges": "-1/-2", "above_valence_band_eV": 1.12, "below_conduction_band_eV": 0.83}], "formation_energy_with_fermi_level_at_valence_band_top_eV": {"+1": 1.08, "0": 1.4, "-1": 2.11, "-2": 3.23}, "formation_energy_with_fermi_level_in_mid_gap_eV": 1.13, "growth_for_these_energies": {"favours_the_defect": "most", "chemical_potentials_from_elements_at_0_K_eV": {"Mn": -0.85, "Sn": -0.1}, "in_equilibrium_with": ["solid CdSnP₂ from the Materials Project", "solid CdP₂ from the Materials Project", "solid Cd₃P₂ from the Materials Project", "solid MnP from the Materials Project"]}, "unpaired_electrons": {"+1": 2, "0": 3, "-1": 4, "-2": 5}, "capture_of_a_carrier": {"charge_before": -2, "captures": "hole", "zero_phonon_line_eV": 1.12, "relaxation_energy_eV": 0.09, "mean_phonon_energy_meV": null, "huang_rhys_factor": null, "classical_barrier_to_nonradiative_capture_eV": null, "emission_peak_if_radiative_eV": 1.03, "emission_width_at_300_K_eV": 0.16}}, "structure": {"cell": {"a": 5.81, "c": 11.054}, "sites": [["Cd", "2a", 0, 0, 0], ["Cd", "2c", 0, 0.5, 0.25], ["Sn", "2b", 0, 0, 0.5], ["Si", "2d", 0, 0.5, 0.75], ["P", "8g", 0.2231, 0.2709, 0.6338]], "relaxed_in": "r²SCAN", "starting_structure": "a calculated one, made by putting other elements into a structure from the Materials Project or the Crystallography Open Database and relaxing it with the learned potential PET-OMat"}, "ground_state": {"method": "r²SCAN", "program": "our DFT code", "energy_above_hull_meV_per_atom": 4, "magnetic_order": "none"}, "notes_on_the_results": {"notes": ["Aligned by the mean electrostatic potential, HSE06's valence-band top lies 0.27 eV below r²SCAN's, and its conduction-band bottom 0.11 eV above r²SCAN's, whose gap is 1.57 eV with the supercell's settings. These values leave out spin–orbit coupling, which hardly changes the ground state's gap. Unless it is said below, a deep level stays put while those edges move, so its depth changes by that edge's shift.", "At a charge of +1, with two unpaired electrons and 78% of the atoms' spin on one Mn, it has 4 P at 2.32 Å, where Sn had 4 P at 2.52 Å. At a charge of 0, with three unpaired electrons and 85% of the atoms' spin on one Mn, it has 4 P at 2.35 to 2.38 Å, where Sn had 4 P at 2.52 Å. At a charge of −1, with four unpaired electrons and 92% of the atoms' spin on one Mn, it has 4 P at 2.38 Å, where Sn had 4 P at 2.52 Å. At a charge of −2, with five unpaired electrons and 96% of the atoms' spin on one Mn, it has 4 P at 2.42 Å, where Sn had 4 P at 2.52 Å.", "These energies put the crystal 4 meV per atom above its competing phases of other formulas, which is within the functional's error, so it is taken as level with them, which narrows the chemical potentials' range or fixes them.", "At a charge of −2 the defect can capture a hole from the valence-band top, which frees 1.12 eV. The atoms then move, by 1.6 amu^½ Å in mass-weighted distance, and give 0.09 eV to phonons, so the emission peaks at 1.03 eV. Of that relaxation, 0.03 eV is the correction for the cell's size, mostly for the ions' polarisation beyond it. The motion and its forces are only those within the cell. They relax too little within the cell for the phonons' energy to be told from noise, but by a classical estimate the band is 0.16 eV wide at half its height at 300 K. As it came, that energy is 34 meV, for a Huang–Rhys factor of 2.6, which is only for information. The two states' parabolas cross 3.0 eV up, which is the classical barrier to capture without light. Any error in HSE06's gap passes into these energies. This isn't the light of a transition within Mn's own d or f shells, which wasn't calculated. With so little relaxation the barrier can't be told from noise either. In our tests in GaN, this method's emission peaks were 0.15 to 0.9 eV too low.", "Where Mn has a partly filled d or f shell, its levels are less sure, since r²SCAN misplaces such a shell. At a charge of +3 a state with two unpaired electrons lay lowest in PBEsol, but had some of its charge in a band. So the one that was kept, with no unpaired electrons, may be an excited state, and that charge more stable than it seems.", "These numbers aren't settled, and are only for information. With the Fermi level at the valence-band top, the formation energy came out at 2.28 eV at a charge of +3.", "Elemental Mn is taken as antiferromagnetic, body-centred cubic δ-Mn. That came out below α-Mn, the real form at room temperature, in the collinear magnetic orders that we calculated. With the Fermi level less than 0.34 eV below the conduction-band bottom its energy is below zero, so it would form until it had pushed the Fermi level back."]}, "run_times": {"this_property": ["Our DFT code, r²SCAN single point (8 atoms, 4×4×4 k-mesh): 9 s on 4 vCPUs (AMD EPYC).", "Our DFT code, HSE06 single point with band energies (8 atoms, 4×4×4 k-mesh, bands at 2 k-points): 47 s on 16 vCPUs (AMD EPYC).", "Our DFT code, r²SCAN single point with band energies (8 atoms, 5×5×5 k-mesh, bands at 4 k-points): 9 s on 4 vCPUs (AMD EPYC).", "Our DFT code, r²SCAN DFPT Γ-point phonons, permittivity and Born charges with their ground state (8 atoms, 75 k-points, 7×7×7 k-mesh for the density and further k-points of its own for the field's response): 45 s on 16 vCPUs (AMD EPYC).", "pydefect, finite-size charge corrections, 40 runs: 2 to 3 s each on 4 vCPUs (AMD EPYC), summing to 1.7 min.", "Its runs, timed or not, include those on the perfect crystal, and any on an element, but not those behind its hull of competing phases."]}}